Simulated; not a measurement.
{"formula": "HfVGe", "space_group": "P4/nmm", "property": "pair of antisites", "of": {"defect": "Hf and V on each other's sites", "charge": 0}, "method": {"name": "r²SCAN supercell, relaxed in a fixed cell", "program": "dft", "known_error": "It wasn't checked against measurement; in our tests larger cells changed it by up to 0.52 eV, and may change it by more where the two atoms aren't neighbours or leave their sites."}, "notes": ["Two nearby atoms of unlike elements, from among Ge, Hf and V, were exchanged in an antiferromagnetic supercell of 96 atoms that repeats every 10.4 Å, and all atoms were relaxed in the fixed cell.", "The values leave out spin–orbit coupling."], "caution": "The crystal's structure or ground state is in some doubt; see the notes after the results.", "structure": {"origin_choice": 2, "cell": {"a": 3.691, "c": 7.26}, "sites": [["Hf", "2c", 0.25, 0.25, 0.3622], ["V", "2a", 0.75, 0.25, 0], ["Ge", "2c", 0.25, 0.25, 0.7496]], "relaxed_in": "r²SCAN", "starting_structure": "a calculated one from the Open Quantum Materials Database"}, "values": {"energy_to_exchange_two_nearby_atoms_eV": 1.89}, "ground_state": {"method": "r²SCAN", "program": "dft", "energy_above_hull_meV_per_atom": 0, "magnetic_order": "antiferromagnetic", "kind_of_order_is_decided_in_this_method": false}, "notes_on_the_results": {"notes": ["The cheapest pair is Hf–V (3.21 Å), whose exchange takes 1.89 eV.", "The mean distance to the atoms that were nearest to each site goes from 2.75 to 2.70 Å with V on Hf's site (5 Ge) and from 2.60 to 2.68 Å with Hf on V's site (4 V and 4 Ge).", "The exchanged atoms' moments: V −1.2 μB, against −0.7 on its own site. Each is counted in a sphere whose size follows the atom's shortest bond, so part of a change can come from that. It has a net moment of 0.30 μB.", "A learned potential (PET-OMat) gave DFT its first guess, and found no other low minimum by pushing the atoms around this pair, leaving aside any in which it goes back. Further pairs were relaxed only with that potential, which puts Ge–V (2.59 Å), Ge–Hf (2.73 Å) and Ge–Hf (2.81 Å) higher, though it can misrank them.", "The remaining notes are on the crystal's structure and ground state.", "The magnetic order is undecided, since the lowest states are too close to rank with confidence. Only some starts reach its moments, and DFT often gives such a metal moments that the real one lacks, so this one's may not be real."]}, "run_times": {"this_property": ["The learned potential PET-OMat, relaxations of a supercell with an antisite pair (96 atoms, 4 defect positions): 42 s on 16 vCPUs (AMD EPYC).", "r²SCAN relaxation in a fixed cell, 2 runs (96 atoms, 18 k-points, spin-polarised, 4 steps): 7.9 to 8.7 min each on 16 vCPUs (AMD EPYC).", "r²SCAN single point, 2 runs (spin-polarised): 37 s (12 atoms, 768 k-points) and 8.3 min (96 atoms, 18 k-points) on 16 vCPUs (AMD EPYC).", "r²SCAN single point (12 atoms, 144 k-points, spin-polarised): 43 s on 4 vCPUs (AMD EPYC).", "r²SCAN single point (96 atoms, 96 k-points, spin-polarised): 12 min on 32 vCPUs (Intel Xeon).", "Together these used 13 vCPU-hours.", "Its runs, timed or not, include those on the perfect crystal."]}}